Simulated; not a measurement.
{"formula": "ZnFe2AsO4", "space_group": "C2/c", "property": "altermagnetism and spin splitting", "method": {"name": "r²SCAN+U (U = 2.5 eV on Fe)", "program": "The DFT code and BoltzTraP2 26.3.1", "known_error": "Its classing of a given order agreed with a second analysis for all 137 antiferromagnets in our tests, and r²SCAN overstated the largest splitting by 40% in the one metal that we set against photoemission (Yang et al., arXiv:2405.12575)."}, "notes": ["These values belong to the calculated collinear order, which may well not be the real one, and another order would have others.", "A mean splitting is over a k-mesh with points where symmetry allows no splitting, which in our tests made it typically 5% too low, and can hide most of a small one.", "The remaining notes are on the crystal's structure and ground state.", "r²SCAN+U can choose the wrong magnetic order, or give one to a crystal that really has none."], "caution": "The crystal's structure or ground state is in some doubt; see the notes after the results.", "values": {"is_altermagnet": true, "largest_spin_moment_within_a_sphere_μB": 3.42, "wave_type": "d", "mean_splitting_in_the_top_1_eV_of_filled_states_eV": 0.042, "mean_splitting_in_the_bottom_1_eV_of_empty_states_eV": 0.045, "largest_splitting_in_those_filled_states_eV": 0.127, "largest_spin_polarisation_of_a_current_percent": null, "is_clearly_below_other_sorts_of_order": false, "best_other_order_less_best_altermagnet_meV_per_magnetic_atom": -1.3}, "structure": {"cell": {"a": 8.194, "b": 8.766, "c": 6.037, "beta": 122.92}, "sites": [["Zn", "4c", 0.25, 0.25, 0], ["Fe", "4a", 0, 0, 0], ["Fe", "4d", 0.25, 0.25, 0.5], ["As", "4b", 0, 0.5, 0], ["O", "8f", 0.0366, 0.2588, 0.0343], ["O", "8f", 0.2067, 0.0224, 0.3865]], "relaxed_in": "r²SCAN+U (U = 2.5 eV on Fe)", "starting_structure": "a calculated one from the Alexandria database"}, "ground_state": {"method": "r²SCAN+U", "program": "dft", "energy_above_hull_meV_per_atom": 389, "magnetic_order": "antiferromagnetic"}, "notes_on_the_results": {"notes": ["In the calculated order, spins are parallel out to 3.00 Å, and opposed in all of the Fe1–Fe1 pairs at 3.02 Å and in all of the Fe1–Fe2 pairs at 3.37 Å. An element's sites are numbered as they come in the structure. The real crystal's pattern can be another.", "It is an altermagnet, of d-wave type. No translation or inversion takes one spin's atoms to the other's, but a twofold rotation does. So the two spins' bands are split, with a sign that changes across two surfaces through Γ. Of the orders that were searched, the best that isn't an altermagnet lies 4.6 meV per Fe higher. That compares the best order of each sort on the structure and k-points of the search's rougher runs, and so leaves out what each gains by relaxing. An order that alternates from cell to cell is no altermagnet. For each of the 5 distinct ways to double the cell, the one that is most like this order was also run, with no atom moved from this order's own relaxed structure. The lowest of those, which alternates across the (110) planes, lies within 4 meV per Fe of it, which is too close to rank. The energy that is given for the best other order counts the lowest of the doubled cells too.", "The splittings leave out spin–orbit coupling, and are between each band and the same band of the other spin at its k-point. The largest splitting found in the top 1 eV of the filled states is 0.13 eV, between −0.41 and −0.29 eV from the Fermi level, at a point near k = (0.13, 0.5, −0.44). Bands are paired in order of energy, which understates a splitting where they cross. By BoltzTraP2, at 300 K and with one relaxation time for both spins, a current is polarised by up to 6%, one way roughly along [1 2 −3] and the other way roughly along [1 −2 −3]. The k-mesh may not resolve this, with under 0.05 states per eV per atom at the Fermi level. The figure isn't given as a value. Here k is in the reciprocal axes of the conventional cell.", "The remaining notes are on the crystal's structure and ground state.", "The crystal comes out as a metal with its U, which suits insulators: a U favours moments, and an order of charges or orbitals that would open a gap can be missed."]}, "run_times": {"this_property": ["BoltzTraP2, band interpolation and Boltzmann transport for one spin (16 atoms, 2 bands, 578 irreducible k-points): 3 s on 16 vCPUs (Intel Xeon).", "r²SCAN+U single point, 6 runs (spin-polarised): from 58 s (16 atoms, 288 k-points) to 2.2 min (32 atoms, 144 k-points) on 16 vCPUs (AMD EPYC), summing to 8.1 min.", "Together these used 2.2 vCPU-hours."]}}